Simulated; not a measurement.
{"title": "A matched pair for the selective deposition of Ru: RuO₄, with HCOOH as the inhibitor, on Ru(0001) and on SiOCH", "precursor": "RuO₄ [ruthenium tetroxide]", "inhibitor": "HCOOH [formic acid]", "co-reactant": "H₂ [hydrogen]", "series": ["Selective deposition: RuO₄ [ruthenium tetroxide], after each inhibitor, on two surfaces. The first is bare Ru(0001), and the second is methylated amorphous SiO₂ (a model of SiOCH), with 2.8 Si–CH₃ and 1.4 OH per nm²"], "method": "Plane-wave PAW DFT, on periodic slabs. Learned potentials quenched any glass and proposed the poses and paths, and r²SCAN+rVV10 refined the lowest, so it gives the structures, bond lengths and charges. The other functionals' energies are single points on those structures, with hybrids only where the slab has a gap. A lower pose or path may exist, and only a few sorts of first reaction were searched. On a layer those were up to three sorts at what is left of the surface, and one attack on the inhibitor.", "known_errors": "Such calculations failed our test of whether they predict a measured selectivity. A kinetic rule, which we fixed beforehand, turned their energies into a call of growth on one surface, on the other, or with no selectivity. It was right for 22 of 50 published cases (44%), where always saying “no selectivity” is right for 25. Of the 25 selective cases it got 6 and had 3 backwards, and it called 9 of the other 25 selective. Where all the functionals agreed it was right for 19 of 38. On 24 further cases it got 11, as does that same guess. This tests the slabs, the energies and that rule together, and says nothing of any one energy's accuracy. The simpler comparisons of rates that are given here weren't tested themselves, and neither they nor the methods' agreement should be read as a forecast of whether or where a film grows. Each surface is one small, ideal patch, which is taken to stay as it is. A rate is that of the most reactive site that was found, however scarce, so a face with few such sites can seem as reactive as one with many. Steps, grain boundaries, dirt, later reactions, the precursor's decomposition in the gas and the growth of nuclei are left out, so a ratio of first steps' rates isn't a film's selectivity. This method's transition states missed our check against measurements: r²SCAN+rVV10 put 18 of 19, mostly of small molecules on silicon and metals, lower against the gas than experiments do, and was off by 0.38 eV on average (76% of their mean size, or 3.7 decades in a rate at 250 °C), and rev-vdW-DF2 by 0.30 eV (59%). A second check judged r²SCAN+rVV10's mean errors by pass marks that we fixed beforehand. Its measurements are mostly of small molecules, and its desorptions mostly of weakly bound ones, near 200 K. The 55 free-energy barriers to desorption from metals were 22% off, mostly too high, which passes, but is no better than guessing one value for all (rev-vdW-DF2 was 30% off, mostly too low, and misses). Without Au and Ag r²SCAN+rVV10's error is 32%, which would miss. The 31 on bare oxides and graphite were 18% off, which passes (rev-vdW-DF2 was 29% off, and misses). The 20 prefactors of desorption were 1.5 decades off, mostly too high, which only just passes, but is no better than guessing one value for all. The 16 free-energy barriers to a first reaction on metals were 26% off, mostly too low, which misses (rev-vdW-DF2 was 26% off, mostly too low, and misses). The 14 free-energy barriers to a layer's decomposition on metals were 51% off, mostly too high, which misses, and is no better than guessing one value for all (rev-vdW-DF2 was 50% off, and misses). The worst was four times too high, in a perfect layer that left its fragments no free site, and 3 more layers gave no value. The 10 chances that a precursor reacts at a collision were 4.2 decades off, too high in 8, which misses, and is no better than guessing one value for all (rev-vdW-DF2 was 4.0 decades off, too high in 8, and misses). About half of those references are our estimates from the dose that saturates a face, whereas the calculation is for its best site. The 12 chances that H₂ or CH₄ reacts at a collision with a metal were 1.6 decades off, too high in 12, which passes (rev-vdW-DF2 was 1.0 decades off, too high in 10, and passes). The 43 full layers' densities were 27% off, which misses. On metals the outcome was right for 42 of 43 molecules that react on heating, and 18 of 27 that leave whole, which misses. Another 5 of its slowest cases hadn't ended. No rate was checked for a precursor of Mo, Ru or Hf, on a native oxide, or for any precursor on a layer. The SiOCH slab may not be in its lowest form. ", "definitions": "Energies are electronic ones, in eV, with no zero-point term. A binding energy, a top and a reaction energy count from the surface and the molecule apart, and are negative where they lie lower. A reaction's top is its highest saddle, or what stands in for one, and its products may lie higher still. Its barrier is that top above the whole molecule's bound state, as it's given. No barrier was searched between that state and the gas or a path's start, so the desorption barrier is taken as the binding's size. A reaction's values are those of the site where its path was followed, and its product may lie lower at another. A table of the fastest reaction's rates takes each method's own fastest at each temperature. But on a layer each reaction's way in from the gas was followed too, and gives the top where it's the harder step. A layer's loss counts from the intact layer, with any co-reactant apart. It's that of one of the better-held molecules, so a weaker one may go sooner, and the last ones later. A method that has no value for it is given r²SCAN+rVV10's in the fates. Those and the uptakes are a freshly dosed layer's, before any co-reactant. A star marks what is bound to the surface, and ·H a molecule or ligand that has taken up a hydrogen.", "rates": {"about": "Rates are by transition-state theory, from each named method's energies on r²SCAN+rVV10's structures, with a value for each temperature. The spread is the range of the methods' logarithms. rev-vdW-DF2 and optB88-vdW are close kin, so their agreement shows little. Gases are ideal, with their translation, rigid rotation, symmetry number and spin. Calculated vibrations are r²SCAN+rVV10's harmonic ones, of the whole molecule and of the surface's light atoms that it engages. A small imaginary one counts as real, and any under 50 cm⁻¹ is raised to that. Vibrations from the clean face are r²SCAN+rVV10's harmonic ones for the same sort of state without the inhibitor, so they leave out any entropy that crowding takes. Estimated vibrations come from a rule of ours, which turns a gas's rigid motions into soft vibrations and is fitted to calculated ones, so their prefactors are only typical ones. On 919 calculated states, most of them outside that fit, it misses the free energy's thermal part by 12% on average (about 13-fold in a rate at 280 °C), and by far more with bulky ligands, so it's shifted to match a like calculated state where there is one. Every site is taken to cover 0.2 nm², to match the calculated one, to ignore its neighbours and to trap each molecule that strikes it while it's empty. Desorption follows from that by detailed balance. “At once” marks a constant over kT/h, about 10¹³ s⁻¹, where this theory fails and no spread is given. A reaction's rate is how fast an unreacted site is converted for good, if that were its only reaction. A product can fall back until its by-product leaves, or until a further step uses it up, which is assumed to take a second. Only the time that a site spends unreacted is counted, so a rate can exceed that step's. A layer's group that leaves as a molecule counts as lost only once it's in the gas. An H atom that splits off an arriving molecule on a metal is assumed not to return. The rate includes the wait for a molecule, so it can't exceed the collisions, and methods that all reach that limit may still differ on the barrier. Tunnelling, other conformers and a weakly bound molecule's free gliding are left out, so the spread isn't the whole error. These are single steps on an ideal face, and not rates of growth.", "celsius": [150, 250, 350], "pressures_Pa": {"precursor": 10, "inhibitor": 100, "co-reactant": 100}}, "surfaces": {"Ru(0001)": {"is": "bare Ru(0001)", "work_function_eV": {"r²SCAN+rVV10": 5.15}}, "SiOCH": {"is": "methylated amorphous SiO₂ (a model of SiOCH), with 2.8 Si–CH₃ and 1.4 OH per nm²", "note": "This is one patch of 1.5 nm² of one glass, whose sites differ from each other and from other patches'. It has strained small rings, and hollows about 5 Å deep. Its methyls are all on top, where a real low-k film also has them inside, and often pores.", "slab's_band_edges_from_the_vacuum_eV": {"r²SCAN+rVV10": {"highest_filled": -7.73, "lowest_empty": -1.43}, "HSE06-D3(BJ)": {"highest_filled": -8.57, "lowest_empty": -1.24}}}}, "precursor_on_the_clean_surfaces": {"Ru(0001)": {"cell": "1.01 nm², 64 atoms before the gas, 3×3 k-points and 540 eV", "doubts": ["Some of these results are doubtful; see the notes after them."], "whole_molecule": {"held_by": "9 bonds between its O and the face's Ru and 1 bond between its Ru and the face's Ru", "shortest_distances_Å": {"its O to the face's Ru": 2.13, "its Ru to the face's Ru": 2.78}, "its_most_stretched_bond": "Ru–O, by 17%", "bader_charge_of_the_bound_molecule_e": -1.9, "binding_energy_eV": {"r²SCAN+rVV10": -4.76, "rev-vdW-DF2": -4.09, "optB88-vdW": -4.15, "spread": "0.67 eV (14%)"}, "vibrations": "calculated", "desorption": {"log10_prefactor_per_second_at_250_C": 16.8, "log10_rate_constant_per_second": {"r²SCAN+rVV10": [-39.2, -28.5, -21.2], "rev-vdW-DF2": [-31.1, -21.9, -15.7], "optB88-vdW": [-31.9, -22.5, -16.2], "spread": [8.1, 6.6, 5.5]}}}, "fastest_reaction_by_r²SCAN+rVV10_at_250_C": {"equation": "RuO₄ → RuO₃* + O*", "doubts": ["Some of these results are doubtful; see the notes after them."], "sort": "scission of its Ru–O bond", "lengths_at_its_top_Å": {"Ru–O, parting": 2.31}, "bader_charge_of_the_gas's_atoms_at_its_end_e": -2.4, "barrier_eV": "Its top lies below the bound state that is given.", "top_eV": {"r²SCAN+rVV10": -5.26, "rev-vdW-DF2": -4.54, "optB88-vdW": -4.56, "spread": "0.72 eV (14%)"}, "reaction_energy_eV": {"r²SCAN+rVV10": -5.64, "rev-vdW-DF2": -4.83, "optB88-vdW": -4.86, "spread": "0.81 eV (14%)"}, "vibrations": "calculated", "notes_on_the_results": {"doubts": ["One of its bonds parts where no saddle was located, so its saddle is that of another stage.", "Its reaction energy is that of a lower form of the product, to which no way was calculated."]}}, "log10_rate_of_the_fastest_reaction_per_site_per_second": {"r²SCAN+rVV10": [4.3, 4.3, 4.2], "rev-vdW-DF2": [4.3, 4.3, 4.2], "optB88-vdW": [4.3, 4.3, 4.2], "spread": [0.0, 0.0, 0.0]}, "notes_on_the_results": {"doubts": ["The search for poses also met a reacted state (RuO₄ → RuO₂* + O* + O*) at about -6.7 eV in r²SCAN+rVV10, below the bound molecule and every product on the surface that is given. No path to it is given, so the molecule may be held more firmly than these values and rates suggest.", "One of its paths starts from a minimum at about -5.3 eV in r²SCAN+rVV10, which lies below the bound molecule but wasn't counted as whole. A molecule that settles there is held more firmly, and may face higher barriers, than is given."]}}, "SiOCH": {"cell": "1.45 nm², 109 atoms before the gas, 1×1 k-points and 540 eV", "doubts": ["Some of these results are doubtful; see the notes after them."], "whole_molecule": {"held_by": "1 hydrogen bond between its O and the face's H", "shortest_distances_Å": {"its O to the face's H": 2.04}, "bader_charge_of_the_bound_molecule_e": -0.03, "binding_energy_eV": {"r²SCAN+rVV10": -0.6, "rev-vdW-DF2": -0.48, "optB88-vdW": -0.69, "HSE06-D3(BJ)": -0.7, "ωB97M-V": -0.58, "spread": "0.22 eV (37%)"}, "vibrations": "calculated", "desorption": {"log10_prefactor_per_second_at_250_C": 15.4, "log10_rate_constant_per_second": {"r²SCAN+rVV10": [9.5, 10.7, 11.4], "rev-vdW-DF2": [11.0, 11.9, 12.5], "optB88-vdW": [8.5, 9.8, 10.7], "HSE06-D3(BJ)": [8.4, 9.8, 10.6], "ωB97M-V": [9.8, 10.9, 11.6], "spread": [2.6, 2.1, 1.9]}}}, "fastest_reaction_by_r²SCAN+rVV10_at_250_C": {"equation": "C–H* + RuO₄ → C–(RuO₄·H)*", "doubts": ["Some of these results are doubtful; see the notes after them."], "sort": "addition of the face's C–H to two of its oxo ligands", "lengths_at_its_top_Å": {"C–H, parting": 1.49, "H–O, forming": 1.12, "O–C, forming": 2.27}, "bader_charge_of_the_gas's_atoms_at_its_end_e": -1.21, "barrier_eV": {"r²SCAN+rVV10": 1.39, "rev-vdW-DF2": 1.3, "optB88-vdW": 1.37, "HSE06-D3(BJ)": 1.3, "ωB97M-V": 1.37, "spread": "0.09 eV (6%)"}, "top_eV": {"r²SCAN+rVV10": 0.78, "rev-vdW-DF2": 0.83, "optB88-vdW": 0.68, "HSE06-D3(BJ)": 0.6, "ωB97M-V": 0.79, "spread": "0.23 eV (29%)"}, "reaction_energy_eV": {"r²SCAN+rVV10": -1.36, "rev-vdW-DF2": -1.07, "optB88-vdW": -1.23, "HSE06-D3(BJ)": -2.16, "ωB97M-V": -2.54, "spread": "1.47 eV (108%)"}, "vibrations": "calculated", "log10_prefactor_per_second_at_250_C": 11.5, "notes_on_the_results": {"doubts": ["Its reaction energy is that of a lower form of the product, to which no way was calculated."]}}, "log10_rate_of_the_fastest_reaction_per_site_per_second": {"r²SCAN+rVV10": [-8.9, -7.2, -6.0], "rev-vdW-DF2": [-9.5, -7.7, -6.4], "optB88-vdW": [-7.7, -6.3, -5.2], "HSE06-D3(BJ)": [-6.7, -5.4, -4.5], "ωB97M-V": [-9.0, -7.3, -6.1], "spread": [2.8, 2.3, 1.9]}, "other_reactions": [{"equation": "O–H* + RuO₄ → O–RuO₃(OH)*", "r²SCAN+rVV10": {"reaction_energy_eV": 0.54}, "notes_on_the_results": {"doubts": ["At 250 °C its product mostly falls back."]}}], "notes_on_the_results": {"doubts": ["The search for poses also met a reacted state at about -1.7 eV in r²SCAN+rVV10, below the bound molecule and every product on the surface that is given. No path to it is given, so the molecule may be held more firmly than these values and rates suggest."]}}}, "inhibitor_on_the_clean_surfaces": {"Ru(0001)": {"cell": "1.01 nm², 64 atoms before the gas, 3×3 k-points and 540 eV", "whole_molecule": {"held_by": "1 bond between its O and the face's Ru", "shortest_distances_Å": {"its O to the face's Ru": 2.16}, "its_most_stretched_bond": "O–H, by 4%", "bader_charge_of_the_bound_molecule_e": -0.06, "binding_energy_eV": {"r²SCAN+rVV10": -1.01, "rev-vdW-DF2": -0.82, "optB88-vdW": -0.84, "spread": "0.19 eV (19%)"}, "vibrations": "calculated", "desorption": {"log10_prefactor_per_second_at_250_C": 16.7, "log10_rate_constant_per_second": {"r²SCAN+rVV10": [5.4, 7.6, 9.0], "rev-vdW-DF2": [7.6, 9.3, 10.5], "optB88-vdW": [7.4, 9.2, 10.4], "spread": [2.2, 1.7, 1.5]}}}, "fastest_reaction_by_r²SCAN+rVV10_at_250_C": {"equation": "HCOOH → O₂CH* + H*, by O–H scission", "sort": "scission of its O–H bond", "lengths_at_its_top_Å": {"O–H, parting": 1.43}, "bader_charge_of_the_gas's_atoms_at_its_end_e": -0.89, "barrier_eV": {"r²SCAN+rVV10": 0.33, "rev-vdW-DF2": 0.33, "optB88-vdW": 0.34, "spread": "0.01 eV (3%)"}, "vibrations": "calculated and estimated", "log10_prefactor_per_second_at_250_C": 13.4}, "log10_rate_of_the_fastest_reaction_per_site_per_second": {"r²SCAN+rVV10": [5.6, 5.5, 5.5], "rev-vdW-DF2": [5.6, 5.5, 5.5], "optB88-vdW": [5.6, 5.5, 5.5], "spread": [0.0, 0.0, 0.0]}, "other_reactions": [{"equation": "HCOOH → CHO₂* + H*, by C–H scission", "doubts": ["Some of these results are doubtful; see the notes after them."], "notes_on_the_results": {"doubts": ["Another proposed path, which might be lower, came to nothing in DFT.", "Its saddle is very loose, or another motion's.", "Its reaction energy is that of a lower form of the product, to which no way was calculated."]}}]}, "SiOCH": {"cell": "1.45 nm², 109 atoms before the gas, 1×1 k-points and 540 eV", "whole_molecule": {"held_by": "1 hydrogen bond between its O and the face's H and 1 hydrogen bond between its H and the face's O", "shortest_distances_Å": {"its O to the face's H": 1.8, "its H to the face's O": 2.13}, "bader_charge_of_the_bound_molecule_e": 0.01, "binding_energy_eV": {"r²SCAN+rVV10": -0.79, "rev-vdW-DF2": -0.73, "optB88-vdW": -0.85, "HSE06-D3(BJ)": -0.77, "ωB97M-V": -0.77, "spread": "0.12 eV (15%)"}, "vibrations": "calculated", "desorption": {"log10_prefactor_per_second_at_250_C": 16.6, "log10_rate_constant_per_second": {"r²SCAN+rVV10": [8.5, 10.0, 11.1], "rev-vdW-DF2": [9.2, 10.6, 11.6], "optB88-vdW": [7.7, 9.4, 10.6], "HSE06-D3(BJ)": [8.6, 10.2, 11.2], "ωB97M-V": [8.7, 10.2, 11.2], "spread": [1.5, 1.2, 1.0]}}}, "fastest_reaction_by_r²SCAN+rVV10_at_250_C": {"equation": "OH* + HCOOH → O₂CH* + H₂O", "doubts": ["Some of these results are doubtful; see the notes after them."], "sort": "condensation of its O–H with the face's O–H group", "lengths_at_its_top_Å": {"O–H, parting": 1.17, "Si–O, parting": 1.78, "H–O, forming": 1.23, "Si–O, forming": 1.88}, "barrier_eV": {"r²SCAN+rVV10": 0.93, "rev-vdW-DF2": 0.97, "optB88-vdW": 1.03, "HSE06-D3(BJ)": 1.03, "ωB97M-V": 1.04, "spread": "0.11 eV (12%)"}, "reaction_energy_with_the_by_product_in_the_gas_eV": {"r²SCAN+rVV10": 0.07, "rev-vdW-DF2": 0.12, "optB88-vdW": 0.05, "HSE06-D3(BJ)": 0.09, "ωB97M-V": 0.03, "spread": "0.09 eV"}, "desorption_barrier_of_the_by_product_eV": {"r²SCAN+rVV10": 0.39, "rev-vdW-DF2": 0.32, "optB88-vdW": 0.38, "HSE06-D3(BJ)": 0.34, "ωB97M-V": 0.37, "spread": "0.07 eV (18%)"}, "vibrations": "calculated", "log10_prefactor_per_second_at_250_C": 11.4, "notes_on_the_results": {"doubts": ["One of its bonds parts where no saddle was located, so its saddle is that of another stage."]}}, "log10_rate_of_the_fastest_reaction_per_site_per_second": {"r²SCAN+rVV10": [-1.6, -1.3, -1.1], "rev-vdW-DF2": [-2.7, -2.2, -1.8], "optB88-vdW": [-2.1, -1.7, -1.4], "HSE06-D3(BJ)": [-3.0, -2.4, -2.0], "ωB97M-V": [-3.2, -2.6, -2.1], "spread": [1.6, 1.3, 1.0]}, "other_reactions": [{"equation": "HCOOH → O₂CH* + H*, by O–H scission, opening one of the face's Si–O bonds", "notes_on_the_results": {"doubts": ["At 250 °C its product mostly falls back."]}}, {"equation": "HCOOH → CH₂O₂(CH₃)*, with what it took from the face in brackets"}]}}, "inhibitor_layers": {"Ru(0001)": {"form": "a layer of CHO₂ from HCOOH, held by O–Ru bonds (HCOOH → CHO₂* + ½ H₂)", "height_Å": 3.7, "bonds_to_the_face": {"O–Ru": {"for_each_molecule": 2.0, "mean_Å": 2.08}}, "share_of_the_face_hidden_from_above": 0.96, "widest_opening_from_above_Å": 1.5, "widest_opening_with_one_missing_Å": 2.2, "energy_of_adding_the_first_eV": {"r²SCAN+rVV10": -1.51, "rev-vdW-DF2": -1.3, "optB88-vdW": -1.38, "spread": "0.21 eV (14%)"}, "loss_by_heat": {"equation": "CHO₂* → H* + CO₂", "doubts": ["Some of these results are doubtful; see the notes after them."], "top_eV": {"rev-vdW-DF2": 0.94}, "reaction_energy_with_the_by_product_in_the_gas_eV": {"rev-vdW-DF2": 0.89, "optB88-vdW": 0.99}, "vibrations": "calculated", "log10_rate_per_molecule_per_second": {"rev-vdW-DF2": [3.7, 5.5, 6.8], "optB88-vdW": [1.8, 3.9]}, "notes_on_the_results": {"doubts": ["A stretch of its way has no located saddle, and a higher one may lie there."]}}, "loss_by_H₂": {"equation": "CHO₂* + H₂ → HCOOH + H*", "top_eV": {"rev-vdW-DF2": 0.62, "optB88-vdW": 0.72}, "reaction_energy_with_the_by_product_in_the_gas_eV": {"rev-vdW-DF2": 0.87, "optB88-vdW": 1.02}, "vibrations": "calculated", "log10_rate_per_molecule_per_second": {"rev-vdW-DF2": [-4.6, -3.1], "optB88-vdW": [-5.6, -3.9, -2.8]}}}, "SiOCH": {"form": "a layer of CHO₂ from HCOOH, held by O–Si bonds, in place of some of the face's OH (HCOOH + OH* → CHO₂* + H₂O)", "doubts": ["Some of these results are doubtful; see the notes after them."], "molecules_in_the_cell": 2, "molecules_per_nm2": 1.4, "height_Å": 1.1, "bonds_to_the_face": {"O–Si": {"for_each_molecule": 1.0, "mean_Å": 1.68}}, "share_of_the_face_hidden_from_above": 0.18, "widest_opening_from_above_Å": 9.2, "widest_opening_with_one_missing_Å": 12.3, "energy_of_adding_the_first_eV": {"r²SCAN+rVV10": 0.07, "rev-vdW-DF2": 0.12, "optB88-vdW": 0.05, "HSE06-D3(BJ)": 0.08, "ωB97M-V": 0.03, "spread": "0.09 eV"}, "loss_by_H₂": {"equation": "CHO₂* + H₂ → HCOOH + H*", "doubts": ["Some of these results are doubtful; see the notes after them."], "top_eV": {"r²SCAN+rVV10": 1.74, "rev-vdW-DF2": 1.68, "optB88-vdW": 1.76, "HSE06-D3(BJ)": 1.72, "ωB97M-V": 1.94, "spread": "0.26 eV (15%)"}, "reaction_energy_with_the_by_product_in_the_gas_eV": {"r²SCAN+rVV10": 1.05, "rev-vdW-DF2": 0.9, "optB88-vdW": 1.02, "HSE06-D3(BJ)": 0.89, "ωB97M-V": 1.02, "spread": "0.16 eV (15%)"}, "vibrations": "calculated", "log10_rate_per_molecule_per_second": {"r²SCAN+rVV10": [-18.5, -14.4, -11.6], "rev-vdW-DF2": [-17.9, -13.9, -11.2], "optB88-vdW": [-18.7, -14.6, -11.8], "HSE06-D3(BJ)": [-18.3, -14.2, -11.5], "ωB97M-V": [-20.9, -16.3, -13.2], "spread": [3.0, 2.4, 2.0]}, "notes_on_the_results": {"doubts": ["The layer is crowded, in that its weakest molecule gains 0.4 eV less than a lone one in r²SCAN+rVV10. Any one molecule's loss can relieve that, so a fast loss may only thin the layer."]}}, "notes_on_the_results": {"doubts": ["The layer that we call full hides 18% of the face, not counting the face's own groups, and has an opening 9.2 Å wide. Molecules in another form might fill that.", "At 200 °C, with the inhibitor at 100 Pa and what it gives off at 0.1 Pa, this layer's free energy is about 0.3 eV a cell above that of a layer of 1 molecule, by r²SCAN+rVV10 and a lone molecule's thermal terms. So it would fill only with more of the inhibitor, or less of that gas."]}}}, "precursor_on_a_full_layer": {"Ru(0001)": {"note": "These take the layer as given, though r²SCAN+rVV10 doesn't show it to stay at 150 or 250 or 350 °C.", "cell": "1.57 nm², with 148 atoms in the slab and its layer, 2×2 k-points and a cutoff of 540 eV", "whole_molecule": {"held_by": "bonding of its O to the face's Ru", "shortest_distances_Å": {"its O to the face's Ru": 1.96}, "height_of_its_Ru_above_the_undisturbed_layer's_highest_heavy_atom_Å": 1.0, "bader_charge_of_the_bound_molecule_e": -0.73, "binding_energy_eV": {"r²SCAN+rVV10": -1.58, "rev-vdW-DF2": -1.09, "optB88-vdW": -1.23, "spread": "0.49 eV (31%)"}, "vibrations": "estimated", "desorption": {"log10_prefactor_per_second_at_250_C": 17.7, "log10_rate_constant_per_second": {"r²SCAN+rVV10": [-0.9, 2.7, 5.1], "rev-vdW-DF2": [5.0, 7.4, 9.1], "optB88-vdW": [3.2, 6.0, 7.9], "spread": [5.9, 4.7, 4.0]}}}, "fastest_reaction_by_r²SCAN+rVV10_at_250_C": {"equation": "[CO₂]H* + RuO₄ → [CO₂]ORuO₂(OH)*, where the inhibitor's group is in square brackets", "sort": "an attack at a C–H bond of the inhibitor's, whose carbon is bonded to O", "lengths_at_its_top_Å": {"C–H, parting": 1.28, "H–O, forming": 1.27, "C–O, forming": 1.58}, "barrier_eV": {"r²SCAN+rVV10": 1.06, "rev-vdW-DF2": 1.07, "optB88-vdW": 1.14, "spread": "0.08 eV (8%)"}, "top_eV": {"r²SCAN+rVV10": -0.51, "rev-vdW-DF2": -0.02, "optB88-vdW": -0.09, "spread": "0.49 eV (96%)"}, "reaction_energy_eV": {"r²SCAN+rVV10": -2.25, "rev-vdW-DF2": -1.78, "optB88-vdW": -1.89, "spread": "0.47 eV (21%)"}, "vibrations": "estimated", "log10_prefactor_per_second_at_250_C": 13.2}, "log10_rate_of_the_fastest_reaction_per_site_per_second": {"r²SCAN+rVV10": [0.6, 3.0, 3.6], "rev-vdW-DF2": [-0.2, -0.2, -0.2], "optB88-vdW": [-0.3, 0.5, 0.4], "spread": [0.9, 3.2, 3.8]}}, "SiOCH": {"cell": "1.45 nm², with 113 atoms in the slab and its layer, 1×1 k-points and a cutoff of 540 eV", "not_searched": ["The clean face's reaction O–H* + RuO₄ → O–RuO₃(OH)* wasn't searched here."], "whole_molecule": {"held_by": "no bond or hydrogen bond, going by distances", "shortest_distances_Å": {"its O to an inhibitor's C": 2.83}, "height_of_its_Ru_above_the_undisturbed_layer's_highest_heavy_atom_Å": -1.9, "bader_charge_of_the_bound_molecule_e": -0.04, "binding_energy_eV": {"r²SCAN+rVV10": -0.56, "rev-vdW-DF2": -0.39, "optB88-vdW": -0.62, "HSE06-D3(BJ)": -0.6, "ωB97M-V": -0.54, "spread": "0.23 eV (41%)"}, "vibrations": "estimated", "desorption": {"log10_prefactor_per_second_at_250_C": 15.4, "log10_rate_constant_per_second": {"r²SCAN+rVV10": [10.1, 11.1, 11.8], "rev-vdW-DF2": [12.0, 12.7, "at once"], "optB88-vdW": [9.3, 10.5, 11.3], "HSE06-D3(BJ)": [9.6, 10.7, 11.4], "ωB97M-V": [10.3, 11.3, 11.9], "spread": [2.7, 2.2, null]}}}, "fastest_reaction_by_r²SCAN+rVV10_at_250_C": {"equation": "[CO₂]H* + RuO₄ → [CO₂]ORuO₂(OH)*, where the inhibitor's group is in square brackets", "sort": "an attack at a C–H bond of the inhibitor's, whose carbon is bonded to O", "lengths_at_its_top_Å": {"C–H, parting": 1.31, "H–O, forming": 1.25, "C–O, forming": 2.11}, "barrier_eV": {"r²SCAN+rVV10": 0.9, "rev-vdW-DF2": 0.76, "optB88-vdW": 0.88, "HSE06-D3(BJ)": 0.91, "ωB97M-V": 1.19, "spread": "0.43 eV (48%)"}, "top_eV": {"r²SCAN+rVV10": 0.34, "rev-vdW-DF2": 0.37, "optB88-vdW": 0.26, "HSE06-D3(BJ)": 0.3, "ωB97M-V": 0.65, "spread": "0.39 eV (115%)"}, "reaction_energy_eV": {"r²SCAN+rVV10": -1.98, "rev-vdW-DF2": -1.52, "optB88-vdW": -1.68, "HSE06-D3(BJ)": -2.81, "ωB97M-V": -3.19, "spread": "1.67 eV (84%)"}, "vibrations": "calculated and estimated", "log10_prefactor_per_second_at_250_C": 11.9}, "log10_rate_of_the_fastest_reaction_per_site_per_second": {"r²SCAN+rVV10": [-3.2, -2.5, -2.0], "rev-vdW-DF2": [-3.5, -2.7, -2.3], "optB88-vdW": [-2.2, -1.7, -1.4], "HSE06-D3(BJ)": [-2.7, -2.1, -1.7], "ωB97M-V": [-6.8, -5.5, -4.5], "spread": [4.6, 3.8, 3.1]}, "other_reactions": [{"equation": "C–H* + RuO₄ → C–(RuO₄·H)*", "r²SCAN+rVV10": {"reaction_energy_eV": -1.18}}]}}, "precursor_on_a_layer_with_one_molecule_missing": {"Ru(0001)": {"note": "These take the layer as given, though r²SCAN+rVV10 doesn't show it to stay at 150 or 250 or 350 °C.", "cell": "1.57 nm², with 144 atoms in the slab and its layer, 2×2 k-points and a cutoff of 540 eV", "doubts": ["Some of these results are doubtful; see the notes after them."], "not_searched": ["No further reaction was searched, since in the learned potential the precursor reacts freely with the face itself."], "whole_molecule": {"held_by": "bonding of its O to the face's Ru", "shortest_distances_Å": {"its O to the face's Ru": 1.93}, "height_of_its_Ru_above_the_undisturbed_layer's_highest_heavy_atom_Å": 0.7, "bader_charge_of_the_bound_molecule_e": -1.04, "binding_energy_eV": {"r²SCAN+rVV10": -2.61, "rev-vdW-DF2": -2.12, "optB88-vdW": -2.23, "spread": "0.49 eV (19%)"}, "vibrations": "estimated", "desorption": {"log10_prefactor_per_second_at_250_C": 17.7, "log10_rate_constant_per_second": {"r²SCAN+rVV10": [-13.2, -7.2, -3.2], "rev-vdW-DF2": [-7.4, -2.6, 0.7], "optB88-vdW": [-8.7, -3.6, -0.2], "spread": [5.8, 4.6, 3.9]}}}, "fastest_reaction_by_r²SCAN+rVV10_at_250_C": {"equation": "RuO₄ → RuO₃* + O*", "doubts": ["Some of these results are doubtful; see the notes after them."], "sort": "scission of its Ru–O bond", "lengths_at_its_top_Å": {"Ru–O, parting": 2.14}, "barrier_eV": {"r²SCAN+rVV10": 0.87, "rev-vdW-DF2": 1.01, "optB88-vdW": 1.06, "spread": "0.19 eV (22%)"}, "top_eV": {"r²SCAN+rVV10": -1.74, "rev-vdW-DF2": -1.11, "optB88-vdW": -1.17, "spread": "0.63 eV (36%)"}, "reaction_energy_eV": {"r²SCAN+rVV10": -2.34, "rev-vdW-DF2": -1.65, "optB88-vdW": -1.77, "spread": "0.69 eV (29%)"}, "vibrations": "from the clean face and estimated", "log10_prefactor_per_second_at_250_C": 13.2, "notes_on_the_results": {"doubts": ["By r²SCAN+rVV10 at 250 °C its product mostly falls back, so its rate rests on the assumed further step, and would be higher if that is quicker, as when its parts move apart on the metal or one of them desorbs.", "The search moved inhibitors by up to 2.3 Å across the face, and the energies include that. No barrier to those moves was calculated, so the layer may block more than this shows.", "The single point of the reaction's top lies 0.10 eV below the run that made its structure, so the two are probably in different electronic states."]}}, "log10_rate_of_the_fastest_reaction_per_site_per_second": {"r²SCAN+rVV10": [-3.1, -2.4, -1.9], "rev-vdW-DF2": [-5.4, -4.3, -3.5], "optB88-vdW": [-5.3, -4.2, -3.5], "spread": [2.3, 1.9, 1.6]}, "notes_on_the_results": {"doubts": ["The search moved inhibitors by up to 1.9 Å across the face, and the energies include that. No barrier to those moves was calculated, so the layer may block more than this shows."]}}, "SiOCH": {"cell": "1.45 nm², with 111 atoms in the slab and its layer, 1×1 k-points and a cutoff of 540 eV", "not_searched": ["The clean face's reaction O–H* + RuO₄ → O–RuO₃(OH)* wasn't searched here."], "whole_molecule": {"held_by": "no bond or hydrogen bond, going by distances", "shortest_distances_Å": {"its O to an inhibitor's C": 2.84}, "height_of_its_Ru_above_the_undisturbed_layer's_highest_heavy_atom_Å": -0.8, "bader_charge_of_the_bound_molecule_e": -0.04, "binding_energy_eV": {"r²SCAN+rVV10": -0.58, "rev-vdW-DF2": -0.43, "optB88-vdW": -0.66, "HSE06-D3(BJ)": -0.64, "ωB97M-V": -0.56, "spread": "0.23 eV (40%)"}, "vibrations": "estimated", "desorption": {"log10_prefactor_per_second_at_250_C": 15.4, "log10_rate_constant_per_second": {"r²SCAN+rVV10": [9.9, 10.9, 11.6], "rev-vdW-DF2": [11.6, 12.4, 12.8], "optB88-vdW": [8.9, 10.1, 11.0], "HSE06-D3(BJ)": [9.1, 10.3, 11.1], "ωB97M-V": [10.0, 11.1, 11.8], "spread": [2.7, 2.3, 1.8]}}}, "fastest_reaction_by_r²SCAN+rVV10_at_250_C": {"equation": "[CO₂]H* + RuO₄ → [CO₂]ORuO₂(OH)*, where the inhibitor's group is in square brackets", "sort": "an attack at a C–H bond of the inhibitor's, whose carbon is bonded to O", "lengths_at_its_top_Å": {"C–H, parting": 1.31, "H–O, forming": 1.25, "C–O, forming": 2.12}, "barrier_eV": {"r²SCAN+rVV10": 0.91, "rev-vdW-DF2": 0.78, "optB88-vdW": 0.9, "HSE06-D3(BJ)": 0.93, "ωB97M-V": 1.2, "spread": "0.42 eV (46%)"}, "top_eV": {"r²SCAN+rVV10": 0.34, "rev-vdW-DF2": 0.35, "optB88-vdW": 0.25, "HSE06-D3(BJ)": 0.29, "ωB97M-V": 0.64, "spread": "0.39 eV (115%)"}, "reaction_energy_eV": {"r²SCAN+rVV10": -1.98, "rev-vdW-DF2": -1.55, "optB88-vdW": -1.7, "HSE06-D3(BJ)": -2.84, "ωB97M-V": -3.2, "spread": "1.65 eV (83%)"}, "vibrations": "calculated and estimated", "log10_prefactor_per_second_at_250_C": 11.9}, "log10_rate_of_the_fastest_reaction_per_site_per_second": {"r²SCAN+rVV10": [-3.1, -2.4, -1.9], "rev-vdW-DF2": [-3.2, -2.5, -2.1], "optB88-vdW": [-2.0, -1.5, -1.2], "HSE06-D3(BJ)": [-2.5, -2.0, -1.5], "ωB97M-V": [-6.7, -5.3, -4.3], "spread": [4.7, 3.8, 3.1]}, "other_reactions": [{"equation": "C–H* + RuO₄ → C–(RuO₄·H)*", "r²SCAN+rVV10": {"reaction_energy_eV": -0.9}}]}}, "comparison": {"about": "These are calculated steps on ideal slabs, and no forecast of whether or where a film grows, even where the methods agree. A rule that we built on such steps called 22 of 50 published cases of selective deposition rightly (44%), where always saying “no selectivity” gets 25. What follows comes from the same states as the rates above. The precursor's uptake is how often an empty site gains it for at least a second. Where the bound molecule stays that long, every collision is assumed to count, less any that a calculated saddle before that state turns back. Otherwise it's the collisions times the chance of its likeliest reaction that leaves its central atom there. It has a range where a product can fall back or carry that atom off, or where the whole molecule, if it ignored its neighbours, would fill most sites but leaves within a second, as the further step that uses that state up takes a second or no time. Where r²SCAN+rVV10 has a by-product leave within that second, its calculated exit is the further step, and gives no range. By our own criterion the inhibitor stays where a lone molecule takes the layer's form within 100 s at 100 Pa, and then can't return to the gas within a second. A form that loses an H to a metal, or an acidic one to a bare metallic nitride's N or a metal's adsorbed O (whose hop to the metal is assumed), stays instead unless it's over 0.2 eV uphill in free energy, with that H adsorbed or gone as H₂ at 0.1 Pa, and always where we lack the H's energy. The layer is then taken to be complete, unless heat removes one of its molecules, or takes one over the top of a scission on a metal (other than a β hydrogen's), within a second, which may only thin it, and the precursor then has no rate. Nor has it where a form that wouldn't last crosses such a top, or loses one of two fragments other than H, sooner than it returns to the gas. Otherwise, where no form stays the surface is taken to be clean, though a few molecules may still break there, and where only another form does, whose layer wasn't calculated, the precursor has no rate. A layer is full by our own cut-off on what a further molecule gains, and a missing molecule's site is as it was before the inhibitor came. Further bonds, cross-links and reactions of a molecule's leftover ligands are left out, and only a few sorts of loss were searched. A form that has given off a by-product is assumed not to return, though on a hydroxylated oxide it might, by taking a neighbouring OH's proton.", "the_inhibitor's_fate": {"Ru(0001)": {"r²SCAN+rVV10": ["thins or decomposes", "thins or decomposes", "thins or decomposes"], "rev-vdW-DF2": ["thins or decomposes", "thins or decomposes", "thins or decomposes"]}, "SiOCH": {"note": "These leave out its decomposition, which has no calculated rate.", "r²SCAN+rVV10": ["stays but may not fill its layer", "stays but may not fill its layer", "stays but may not fill its layer"], "rev-vdW-DF2": ["reacts too slowly to stay", "reacts too slowly to stay", "stays but may not fill its layer"], "optB88-vdW": ["reacts too slowly to stay", "stays but may not fill its layer", "stays but may not fill its layer"], "HSE06-D3(BJ)": ["reacts too slowly to stay", "reacts too slowly to stay", "reacts too slowly to stay"], "ωB97M-V": ["reacts too slowly to stay", "reacts too slowly to stay", "reacts too slowly to stay"]}}, "log10_of_the_precursor's_uptake_on_Ru(0001)_over_that_on_SiOCH": {"without the inhibitor": {"r²SCAN+rVV10": [13.2, 11.5, 10.2], "rev-vdW-DF2": [13.8, 11.9, 10.6], "optB88-vdW": [12.0, 10.5, 9.5], "spread": [1.8, 1.4, 1.1]}}, "at_250_C": {"without the inhibitor": "By r²SCAN+rVV10, on Ru(0001) the precursor binds by 4.8 eV and stays, and is assumed to be taken up at every collision, which is an upper limit, as any barrier on its way in is left out. On SiOCH the precursor is taken up by reacting (C–H* + RuO₄ → C–(RuO₄·H)*), at about 10^-7 s⁻¹. On SiOCH a reaction whose path wasn't found could be faster. Its calculated uptake is at least tenfold faster on Ru(0001) by all 3 methods."}}}